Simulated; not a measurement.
{"formula": "NiAl", "space_group": "Pm-3m", "property": "relaxed structure and ground state", "method": {"name": "r²SCAN", "program": "VASP 6.6.1", "in_general": "The crystal is relaxed with density functional theory in VASP, a plane-wave PAW code, using r²SCAN, a meta-GGA functional, with spin. DFT starts from a learned potential's guess (PET-MAD or PET-OMat) where that lies near the starting structure, and from the starting structure too where the guess goes far. A few collinear magnetic orders are tried wherever a moment survives, and the relaxation keeps the starting symmetry unless such an order lowers it. All this is at 0 K, for perfectly ordered crystals, without zero-point energy, spin–orbit coupling, a Hubbard U or long-range dispersion forces. VASP gives the energies, forces and stresses, and our own optimiser moves the atoms and the cell, with the stress corrected for the finite cutoff."}, "structure": {"cell": {"a": 2.86}, "sites": [["Ni", "1a", 0, 0, 0], ["Al", "1b", 0.5, 0.5, 0.5]], "relaxed_in": "r²SCAN", "starting_structure": "a measured one from the Crystallography Open Database", "before_relaxation": {"space_group": "Pm-3m", "cell": {"a": 2.881}, "sites": [["Ni", "1a", 0, 0, 0], ["Al", "1b", 0.5, 0.5, 0.5]]}}, "values": {"volume_Å3_per_atom": 11.7, "density_g_per_cm3": 6.08, "formation_energy_eV_per_atom": -0.678, "cohesive_energy_eV_per_atom": 4.79, "band_gap_eV": 0.0, "magnetic_order": "none"}, "measured": ["Measured at an unlisted temperature: a = 2.881 Å (Wyckoff, Crystal Structures, volume 1, 1963; COD 9008802). The relaxed volume is 2.2% smaller."], "notes_on_the_results": {"notes": ["Relaxed NiAl: space group Pm-3m, 2 atoms in the primitive cell, 11.70 Å³ per atom, 6.08 g/cm³", "Neighbours: Ni has 8 Al at 2.48 Å and 6 Ni at 2.86 Å. Al has 8 Ni at 2.48 Å and 6 Al at 2.86 Å.", "Formation energy: −0.678 eV per atom, from ferromagnetic fcc Ni (space group Fm-3m) and fcc Al (space group Fm-3m).", "Cohesive energy: 4.79 eV per atom, from free atoms. The elements' own are Ni 4.63, Al 3.60. These all leave out spin–orbit coupling, which usually lowers a free atom's energy more than a bound one's, and so would probably lower the crystal's cohesive energy by up to about 0.04 eV per atom.", "Magnetism: no moments. No lower state came from starting with parallel spins. The first, coarse run had moments, which died in the relaxation.", "Band gap (r²SCAN): none, so it is a metal. The density of states at the Fermi level, averaged over about 0.1 eV, is 0.39 per eV per atom."]}, "run_times": {"this_calculation": ["VASP, r²SCAN single point, 4 runs (2 atoms, light settings): from 23 s (256 k-points, spin-polarised) to 66 s (13×13×13 k-mesh, spin-polarised) on 4 vCPUs (Intel Xeon), summing to 2.9 min.", "The learned potential PET-OMat, finite-difference Hessian to precondition DFT's relaxation, 3 runs (2 atoms): 7 to 10 s each on 4 vCPUs (AMD EPYC), summing to 27 s.", "VASP, r²SCAN relaxation, 3 runs (2 atoms, 2 steps): from 53 s to 2.1 min (both of those: 2,048 k-points, spin-polarised) on 4 vCPUs (AMD EPYC), summing to 4.0 min.", "VASP, r²SCAN single point with band energies (2 atoms, 2,048 k-points, bands at 176 k-points): 39 s on 4 vCPUs (Intel Xeon).", "Together these used 32 vCPU-minutes."]}}